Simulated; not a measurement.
{"formula": "Ta2CSe2", "space_group": "P-3m1", "property": "Bader charges", "method": {"name": "r²SCAN+rVV10, with Bader's analysis of the density", "program": "our DFT code", "known_error": "In our tests on over 100 crystals, our DFT code's and VASP's mean charges of an element differed by 0.01 e in the median, and by about 0.3 e at most, in perchlorates, where our DFT code's match a calculation with all the electrons."}, "notes": ["A Bader charge is not an oxidation state: in a salt it's usually smaller, and in an alloy it also counts how the atoms share the space.", "Our own script averages the atoms' charges, and gives any maximum of the density on a bond between two like atoms of a non-metal or metalloid to those atoms.", "Electrons between the atoms, as in an electride, count as an atom's unless the density has a maximum there.", "The values leave out spin–orbit coupling."], "values": {"mean_charges_e": {"Ta": 1.79, "C": -2.04, "Se": -0.77}, "mean_basin_volumes_Å3": {"Ta": 11.9, "C": 12.0, "Se": 25.2}}, "structure": {"cell": {"a": 3.32, "c": 9.048}, "sites": [["Ta", "2d", "1/3", "2/3", 0.1269], ["C", "1a", 0, 0, 0], ["Se", "2d", "1/3", "2/3", 0.6772]], "relaxed_in": "r²SCAN+rVV10", "starting_structure": "a calculated one from the Open Quantum Materials Database"}, "ground_state": {"method": "r²SCAN+rVV10", "program": "our DFT code", "energy_above_hull_meV_per_atom": 0, "magnetic_order": "none"}, "run_times": {"this_property": ["Our DFT code, r²SCAN+rVV10 single point with Bader charges (5 atoms, 1,125 k-points): 16 s on 4 vCPUs (AMD EPYC)."]}}